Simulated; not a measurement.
{"formula": "HgZn2S3", "space_group": "Fdd2", "property": "point defect", "of": {"defect": "interstitial H"}, "method": {"name": "DD-RSH-CAM supercell at one k-point, with the atoms held where r²SCAN left them after a search in PBEsol, and corrected for its size", "program": "VASP 6.6.1, with our DFT code for the band gap and the permittivities, and pydefect 0.10.1 for the correction", "known_error": "Hydrogen's levels were 0.13 eV from measured ones on average in eight semiconductors."}, "notes": ["Charges from +1 to −1 were calculated, in a supercell of 72 atoms whose images lie 11.1 Å apart. There, at one mean-value k-point, away from Γ, VASP relaxed eleven defect structures with PBEsol, and then, with r²SCAN, the best at each charge that the defect held. A relaxation stops, often at its first step in the second functional, once it is predicted to gain under 4 meV more in the first or 8 meV in the second, and that gain is counted. One that runs out of steps may have up to 50 meV left. The size correction (after Kumagai and Oba) uses a static permittivity of 11.5 to 12.2 by axis.", "VASP then ran DD-RSH-CAM on three of the defect's structures and on the perfect cell, with the atoms held. Those are the states that were stable in r²SCAN or might become so, and the hybrid hasn't tested any other charge. The valence-band top is the perfect cell's highest level, moved by r²SCAN's step from its k-point to the true top, and the gap of 2.6 eV is DD-RSH-CAM's by our DFT code. These values leave out spin–orbit coupling, which hardly changes the ground state's gap. DD-RSH-CAM's share of exact exchange falls from 100% at short range to 16% at long range, which is the inverse of the crystal's electronic permittivity, and is half way between at 0.4 Å.", "Only its likeliest places were calculated, so a lower one may have been missed. Only the nearest neighbours are listed, so longer bonds may be left out.", "The remaining notes are on the crystal's structure and ground state.", "The gap in r²SCAN is typically 20 to 30% too narrow, by our tests."], "caution": "Some of these results are doubtful; see the notes after them.", "values": {"host_band_gap_eV": 2.6, "stable_charges": [1, -1], "further_charges_may_be_stable": true, "transition_levels": [{"charges": "+1/-1", "above_valence_band_eV": 2.5, "below_conduction_band_eV": 0.1}]}, "structure": {"cell": {"a": 7.88, "b": 23.652, "c": 11.056}, "sites": [["Hg", "16b", 0.0033, 0.1707, 0], ["Zn", "8a", 0, 0, 0.4993], ["Zn", "8a", 0, 0, 0.9994], ["Zn", "16b", 0.0003, 0.165, 0.4996], ["S", "16b", 0.0012, 0.2584, 0.1338], ["S", "16b", 0.0161, 0.4207, 0.6224], ["S", "16b", 0.0174, 0.0824, 0.617]], "relaxed_in": "r²SCAN", "starting_structure": "a calculated one from the Alexandria database"}, "ground_state": {"method": "r²SCAN", "program": "our DFT code", "energy_above_hull_meV_per_atom": 21, "magnetic_order": "none"}, "notes_on_the_results": {"notes": ["As the Fermi level rises through the gap, the defect's charge goes from +1 to −1. (+1/−1) lies 2.50 eV above the valence-band top and 0.10 eV below the conduction-band bottom. It takes more than one electron at once, but there the charge 0 lies 0.08 eV higher by a hydrogen-like estimate, so near that a negative U isn't shown.", "Counting from the valence-band top, the study from r²SCAN's energies, in HSE06's gap of 2.1 eV, has (+1/−1) at 2.06 eV. That puts (+1/−1) 0.04 eV below HSE06's conduction-band bottom.", "At a charge of +1, it has 1 S at 1.35 Å. At a charge of −1, it has 1 Hg at 1.86 Å and 1 Zn at 1.87 Å.", "The level (+1/−1) lies so near the conduction-band bottom that the charge −1 may not be stable."]}, "run_times": {"this_property": ["Our DFT code, r²SCAN DFPT permittivity and Born charges with their ground state (24 atoms, 48 k-points, further k-points of its own for the field's response): 3.4 min on 16 vCPUs (AMD EPYC).", "Our DFT code, RPA@r²SCAN dielectric matrix at one q-point with its ground state (24 atoms, 2 k-points, 2,149 empty bands, 100 eV screening cutoff): 3.0 min on 16 vCPUs (AMD EPYC).", "Our DFT code, DD-RSH-CAM single point (24 atoms, 32 k-points): 3.4 min on 32 vCPUs (Intel Xeon).", "Our DFT code, r²SCAN single point (24 atoms, 25 k-points): 24 s on 4 vCPUs (AMD EPYC).", "Our DFT code, HSE06 single point (24 atoms, 32 k-points): 2.3 min on 32 vCPUs (AMD EPYC).", "Our DFT code, r²SCAN single point with band energies (24 atoms, 48 k-points, bands at 4 k-points): 37 s on 4 vCPUs (AMD EPYC).", "Our DFT code, r²SCAN DFPT Γ-point phonons, permittivity and Born charges with their ground state (24 atoms, 48 k-points, further k-points of its own for the field's response): 6.1 min on 16 vCPUs (AMD EPYC).", "pydefect, finite-size charge corrections, 16 runs: 2 to 4 s each on 4 vCPUs (AMD EPYC), summing to 39 s.", "Its runs, timed or not, include those on the perfect crystal, and the semilocal search for the defect's structures."]}}